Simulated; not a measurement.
{"formula": "AgAsF6", "space_group": "R-3", "property": "electric field gradients and quadrupole couplings", "method": {"name": "r²SCAN", "program": "dft", "known_error": "In our tests on 74 crystals, 83 quadrupole couplings of various elements lay typically 10% from the measured ones, and within 25% four times in five, though small ones can be far off."}, "notes": ["The gradients are for atoms at rest. Vzz is the tensor's principal value of largest size. A coupling is the size of eQVzz/h, for the isotope's tabulated quadrupole moment Q (Stone, IAEA, INDC(NDS)-0833, 2021).", "The remaining notes are on the crystal's structure and ground state.", "r²SCAN puts Cu's and Ag's filled d levels too high, so such a compound's gap is typically 1 to 2 eV too narrow, and can close."], "values": {"sites": {"Ag": {"Vzz_1e21_V_per_m2": -0.111, "asymmetry": 0.0}, "As": {"Vzz_1e21_V_per_m2": -0.161, "asymmetry": 0.0, "Vzz_axis": "along c", "isotope": "75As", "quadrupole_coupling_size_MHz": 1.21, "highest_NQR_line_MHz": 0.605}, "F": {"Vzz_1e21_V_per_m2": 19.8, "asymmetry": 0.11}}}, "structure": {"cell": {"a": 5.17, "c": 14.512}, "sites": [["Ag", "3a", 0, 0, 0], ["As", "3b", 0, 0, 0.5], ["F", "18f", 0.0377, 0.292, 0.4306]], "relaxed_in": "r²SCAN", "starting_structure": "a calculated one from the Alexandria database"}, "ground_state": {"method": "r²SCAN", "program": "dft", "energy_above_hull_meV_per_atom": 0, "magnetic_order": "none"}, "notes_on_the_results": {"notes": ["By Löwdin's projections, As's p orbital along the axis of Vzz holds 0.56 electrons, and the two across it 0.56 each on average. These counts move charge from anions to cations, so they compare only between sites with like neighbours, and to about 0.03 electron. In our tests an imbalance of under 0.2 electron followed the gradient poorly."]}, "run_times": {"this_property": ["r²SCAN single point with electric field gradients (8 atoms, 7×7×7 k-mesh): 4 s on 4 vCPUs (AMD EPYC).", "r²SCAN single point (8 atoms, 7×7×7 k-mesh): 6 s on 4 vCPUs (AMD EPYC).", "Together these used 40 vCPU-seconds."]}}